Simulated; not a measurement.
{"formula": "CuAu2Ga2", "space_group": "Cmc2_1", "property": "Mössbauer parameters", "of": {"nucleus": "197Au"}, "method": {"name": "r²SCAN", "program": "dft", "known_error": "Those of linear gold(I) were 11 to 38% too small, and those of square-planar gold(III) up to 1.9 mm/s off, most of all where the measured one is near zero."}, "notes": ["Spin–orbit coupling is left out, which can move the gradients at and beside Au. In our tests it moved some heavy elements' by next to nothing, and Bi's in Bi₂Se₃ by over half."], "values": {"sites": {"Au1": {"isomer_shift_mm_per_s": null, "quadrupole_splitting_mm_per_s": 1.32, "Vzz_1e21_V_per_m2": 11.6, "asymmetry": 0.67, "Vzz_axis": "at 75° to its shortest bond (to Ga)"}, "Au2": {"isomer_shift_mm_per_s": null, "quadrupole_splitting_mm_per_s": 1.25, "Vzz_1e21_V_per_m2": 11.5, "asymmetry": 0.34, "Vzz_axis": "at 63° to its shortest bond (to Ga)"}}}, "structure": {"cell": {"a": 4.228, "b": 13.877, "c": 5.473}, "sites": [["Cu", "4a", 0, 0.0395, 0], ["Au", "4a", 0, 0.1488, 0.4305], ["Au", "4a", 0, 0.3621, 0.3226], ["Ga", "4a", 0, 0.2283, 0.9806], ["Ga", "4a", 0, 0.449, 0.7883]], "relaxed_in": "r²SCAN", "starting_structure": "a calculated one from the Alexandria database"}, "ground_state": {"method": "r²SCAN", "program": "dft", "energy_above_hull_meV_per_atom": 49, "magnetic_order": "none"}, "notes_on_the_results": {"notes": ["The parameters are for atoms at rest. Velocities are for the γ ray of 77.3 keV. The splitting has the sign of eQVzz, for the ground level's tabulated quadrupole moment Q of +547 mb (Stone, IAEA, INDC(NDS)-0833, 2021). A site's number counts its element's sites in the structure's order.", "At Au1 the isomer shift comes out as +2.36 mm/s.", "At Au2 the isomer shift comes out as +2.44 mm/s.", "By Löwdin's projections in the DFT code, Au1's d orbitals hold 9.61 electrons, and dxy + dx²−y² − (dxz + dyz)/2 − dz² is −0.05, with z along the axis of Vzz; Au2's d orbitals hold 9.60 electrons, and dxy + dx²−y² − (dxz + dyz)/2 − dz² is −0.03, with z along the axis of Vzz. These counts move charge from anions to cations, so they compare only between sites with like neighbours, and to about 0.03 electron. A positive imbalance makes Vzz more positive, but uneven p orbitals, which aren't counted, often outweigh it.", "The isomer shift is against a source in Pt, from the density at the nucleus by a straight line that is fitted to the measured shifts of 12 sites. It misses those by nearly a fifth of their range, so the shift isn't given as a value."]}, "run_times": {"this_property": ["r²SCAN single point with electric field gradients (10 atoms, 2,700 k-points): 46 s on 16 vCPUs (Intel Xeon).", "r²SCAN single point with electric field gradients on a coarser k-mesh as a check (10 atoms, 1,200 k-points): 53 s on 4 vCPUs (Intel Xeon).", "r²SCAN single point (10 atoms, 576 k-points): 78 s on 4 vCPUs (AMD EPYC).", "Together these used 21 vCPU-minutes."]}}